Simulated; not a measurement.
{"formula": "Mn2Si(P2O7)2", "space_group": "C2/c", "property": "surface energy and band edges", "of": {"face": "(1 1 0)", "termination": "O (out of PO2), with Mn at 0.88 Å, O at 0.98 Å, half a plane of O at 1.35 Å, P at 1.46 Å, 2 O at 1.94 Å, PO2 at 2.33 Å, O at 2.46 Å, PO (out of PO2) at 2.67 Å and O at 2.92 Å beneath it as cut"}, "method": {"name": "r²SCAN+U (U = 1.7 eV on Mn) on a slab", "program": "dft"}, "notes": ["The cut isn't flat, but goes round some atoms.", "The cut breaks 9.2 Mn–O (2.08 to 2.29 Å) bonds per nm², for the two new faces together.", "With a U, the d or f electrons at a face may have several states, and no other was sought.", "The slab is bare and stoichiometric. A learned potential (PET-OMat) chose its cut and starting positions, from which r²SCAN+U relaxed it, with its middle held.", "The remaining notes are on the crystal's structure and ground state.", "In our tests on oxides of divalent Mn or Ni, the gap in r²SCAN with a U was mostly too narrow, by up to 1.8 eV.", "r²SCAN+U can choose the wrong magnetic order, or give one to a crystal that really has none."], "caution": "Some of these results are doubtful; see the notes after them.", "values": {"surface_energy_J_per_m2": null, "ionisation_energy_eV": null, "electron_affinity_eV": null}, "structure": {"cell": {"a": 17.14, "b": 5.072, "c": 12.411, "beta": 103.35}, "sites": [["Mn", "8f", 0.2461, 0.1544, 0.1313], ["Si", "4e", 0, 0.8511, 0.25], ["P", "8f", 0.1218, 0.3583, 0.6324], ["P", "8f", 0.1338, 0.169, 0.4147], ["O", "8f", 0.0433, 0.3363, 0.6765], ["O", "8f", 0.0636, 0.037, 0.3296], ["O", "8f", 0.0914, 0.2156, 0.5153], ["O", "8f", 0.1393, 0.3591, 0.1177], ["O", "8f", 0.153, 0.426, 0.3697], ["O", "8f", 0.1891, 0.1942, 0.7014], ["O", "8f", 0.2015, 0.0238, 0.9529]], "relaxed_in": "r²SCAN+U (U = 1.7 eV on Mn)", "starting_structure": "a measured one from the Crystallography Open Database", "slab": {"atoms": 210, "thickness_A": 24.3, "surface_cell": {"a": 8.94, "b": 12.41, "gamma": 102.8}}}, "ground_state": {"method": "r²SCAN+U", "program": "dft", "energy_above_hull_meV_per_atom": 0, "magnetic_order": "antiferromagnetic"}, "notes_on_the_results": {"notes": ["More than 3.5 Å below the face, neighbouring atoms move 0.6 Å against each other as the slab relaxes, so it may no longer be a piece of this crystal. So its figures are unreliable, and none is given as a value."], "on_the_method": {"known_error": "None applies, since it gives no value."}}, "run_times": {"this_property": ["The learned potential PET-OMat, first guess at the structure, which DFT may not use (42 atoms): 12 s on 4 vCPUs (AMD EPYC).", "The learned potential PET-OMat, screening and relaxations of candidate slabs, 4 runs: from 5.0 min (at most 96 atoms, 1 face) to 30 min (at most 200 atoms, 8 faces) on 16 vCPUs, summing to 46 min.", "r²SCAN+U relaxation in a fixed cell, 6 runs (spin-polarised, cell with vacuum): from 42 s (42 atoms, 8 k-points, 8 steps) to 8.1 min (210 atoms, 4 k-points, 11 steps) on 16 vCPUs (AMD EPYC), summing to 17 min.", "r²SCAN+U single point, 11 runs (spin-polarised): from 16 s (42 atoms, 24 k-points) to 3.8 min (210 atoms, 6 k-points, cell with vacuum) on 16 vCPUs (AMD EPYC), summing to 11 min.", "r²SCAN+U single point with band energies, 5 runs (spin-polarised): from 12 s (42 atoms, 16 k-points, bands at 1 k-point) to 9.3 min (210 atoms, 6 k-points, bands at 17 k-points, cell with vacuum) on 16 vCPUs (AMD EPYC), summing to 16 min.", "HSE06 single point with band energies (42 atoms, 15 k-points, bands at 2 k-points, spin-polarised): 85 s on 16 vCPUs (AMD EPYC).", "HSE06 single point, 2 runs (spin-polarised, cell with vacuum): 1.7 min (42 atoms, 6 k-points) and 2.6 min (84 atoms, 3 k-points) on 16 vCPUs (AMD EPYC).", "Together these used 26 vCPU-hours.", "These runs were for 3 cuts of its faces together."]}}